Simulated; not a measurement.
{"formula": "KPbMnCl6", "space_group": "C2/c", "property": "magnetocrystalline anisotropy and orbital moments", "method": {"name": "r²SCAN with spin–orbit coupling, in the projected form, by second variation", "program": "dft", "known_error": "Our tests hardly cover such a crystal, and so don't give its error. r²SCAN has no unique form for spins that can tilt. On 60 random magnets with small cells, in the DFT code but with older PAW data and coarser k-meshes, the spin–orbit part in its multicollinear form, which we trust less, differed from the projected form's by a median of 21%, and had the other sign for 6. In the projected form, second variation came within 10% of self-consistent runs for 56 of the 58 of those that had both."}, "notes": ["These values belong to the calculated collinear order, which may well not be the real one, and another order would have others.", "With so heavy an element, second variation can be a third off a self-consistent result.", "None of the insulators with first-row d³ or high-spin d⁵ ions that we set against measurement had a measured anisotropy over 0.3 meV per magnetic atom. Where the calculated one was larger, PBE and r²SCAN have differed by as much as a factor of two or three.", "An element's sites are numbered as they come in the structure.", "The remaining notes are on the crystal's structure and ground state.", "In our tests on five chlorides and bromides, the gap in r²SCAN with a U was up to 1.5 eV too narrow.", "r²SCAN+U+rVV10 can choose the wrong magnetic order, or give one to a crystal that really has none.", "With a U, an order of the d orbitals can distort a crystal far more than it really does."], "caution": "Some of these results are doubtful; see the notes after them.", "structure": {"cell": {"a": 7.119, "b": 12.156, "c": 12.118, "beta": 92.53}, "sites": [["K", "4a", 0, 0, 0], ["Pb", "4e", 0, 0.3232, 0.25], ["Mn", "4e", 0, 0.667, 0.25], ["Cl", "8f", 0.1243, 0.4663, 0.8678], ["Cl", "8f", 0.1447, 0.1985, 0.8617], ["Cl", "8f", 0.2052, 0.1707, 0.3694]], "relaxed_in": "r²SCAN+U+rVV10 (U = 1.7 eV on Mn)", "starting_structure": "a calculated one from the Alexandria database"}, "values": {"anisotropy_constant_MJ_per_m3": 0.28, "anisotropy_energy_meV_per_magnetic_atom": 0.45, "easy_axis": "[1 0 −0.43]", "direction_is_clear_of_the_known_error": null, "spin_magnetisation_T": 0.18, "orbital_moments_μB": {"spins along [1 0 −0.43]": {"Mn": -0.007}, "spins along [1 0 0.78]": {"Mn": 0.004}}}, "ground_state": {"method": "r²SCAN+U+rVV10", "program": "dft", "energy_above_hull_meV_per_atom": 72, "magnetic_order": "ferromagnetic", "kind_of_order_is_decided_in_this_method": false}, "notes_on_the_results": {"notes": ["These values may be far off, even in sign, since it is an insulator whose Mn has 4 of one spin's d orbitals, and none of the other's, over 80% full.", "Spin–orbit coupling is added to the collinear state by second variation. In r²SCAN the spin moments within atomic spheres are Mn 3.65, Cl3 0.06 μB. This calculation leaves out the U, so its moments and gap differ from the ground state's. Without spin–orbit coupling, and on a rough k-mesh, the gap is about 0.8 eV.", "The easiest direction comes out as [1 0 −0.43]. Spins along [1 0 0.78] cost 0.45 meV per magnetic atom more, and along b, the hardest, 0.46. The barrier between the first two is K = 0.277 MJ/m³.", "In meV per magnetic atom, the energy along [1 0 0.78] less that along [1 0 −0.43] is made of +0.45 from spin–orbit coupling in second variation and +0.01 from the dipolar fields between the atoms (without a sample's shape). Half the change in each element's spin–orbit energy is K +0.00, Pb +0.04, Mn +0.51, Cl −0.09. That splits what two elements cause together equally between them, and would add up to the first part if second order were exact.", "Orbital moments are means over a site's atoms, projected on orthogonalised (Löwdin) atomic orbitals, in second variation, and positive where parallel to the atom's spin.", "The anisotropy field 2|K|/M would be 3.92 T and the hardness 3.32, but no field, magnetic hardness or energy product is given as a value where μ₀M is under 0.2 T.", "The dipolar part is summed over the spin density of the run without spin–orbit coupling. It leaves out each atom's field on itself, taking an atom to be all the points that lie nearest to it.", "In its projected form, r²SCAN sees the spin density only along the direction that is being tested, so a tilt of the spins away from that direction has no exchange field.", "The finest k-mesh has 256 points, with a smearing of 0.05 eV. The directions are compared by their free energies at that smearing. The PAW data and the cutoff, of 528 eV, are the defaults of the DFT code.", "The anisotropy is for 0 K, and includes the dipolar energy. We haven't tested the orbital moments against measurements. The anisotropy belongs to the distorted crystal, and can be quite different in space group P-31c, with which the relaxation began.", "The remaining notes are on the crystal's structure and ground state.", "The crystal's relaxation began in space group P-31c with 18 atoms in the primitive cell, and didn't keep that symmetry.", "The magnetic order is undecided, since the lowest states are too close to rank with confidence. The spins lie 7.0 Å or more apart and hardly couple, so they would be paramagnetic at all but the lowest temperatures.", "The gap depends on the order: in r²SCAN+U+rVV10 and on the same k-points, another state, with opposed spins and no net moment, has a gap that is 0.12 eV wider."]}, "run_times": {"this_property": ["r²SCAN single point (18 atoms, 32 k-points, spin-polarised): 74 s on 4 vCPUs (Intel Xeon).", "NumPy and SciPy, dipolar sum over the spin density: 48 s on 4 vCPUs (Intel Xeon).", "r²SCAN single point with force-theorem magnetic anisotropy, continued from the converged state, 2 runs (18 atoms, 32 k-points, spin-polarised): 5.4 min and 11 min (256-point k-mesh for the non-self-consistent bands) on 4 vCPUs (Intel Xeon).", "Together these used 75 vCPU-minutes."]}}